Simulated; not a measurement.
{"formula": "Gd2Ta2O7Cl2", "space_group": "C2/m", "property": "electric field gradients and quadrupole couplings", "method": {"name": "r²SCAN", "program": "dft", "known_error": "In our tests on 74 crystals, none a known magnet or with a U, 83 quadrupole couplings lay typically 10% from the measured ones, but small ones can be far off, and in four salts with nearly degenerate d orbitals Fe's Mössbauer splittings were mostly 1.6 to 3 times too large."}, "notes": ["The gradients are for atoms at rest. Vzz is the tensor's principal value of largest size. A coupling is the size of eQVzz/h, for the isotope's tabulated quadrupole moment Q (Stone, IAEA, INDC(NDS)-0833, 2021). A site's number counts its element's sites in the structure's order.", "Spin–orbit coupling is left out, which can move the gradients at and beside Gd and Ta. In our tests it moved some heavy elements' by next to nothing, and Bi's in Bi₂Se₃ by over half.", "The gradient at Gd is less sure than the known error says: in our tests on three metals, Gd's was 0.4 to 1.6 times the measured one.", "The gradients are those of the magnetic state, whose order, uneven filling of the orbitals or slight distortion can give a site a gradient or an asymmetry that the structure's symmetry forbids. Where it makes a site's atoms differ, the largest is given. An NQR line leaves out the hyperfine field of that order, which would split it.", "The remaining notes are on the crystal's structure and ground state.", "In a wide-gap oxide of Ti, V, Nb, Ta, Mo or W, the gap in r²SCAN is typically 0 to 15% below the measured edge of absorption, by our tests.", "r²SCAN can choose the wrong magnetic order, or give one to a crystal that really has none."], "caution": "Some of these results are doubtful; see the notes after them.", "values": {"sites": {"Gd": {"Vzz_1e21_V_per_m2": 3.27, "asymmetry": 0.4, "isotope": "155Gd", "quadrupole_coupling_size_MHz": 101, "highest_NQR_line_MHz": 51.6}, "Ta": {"Vzz_1e21_V_per_m2": 13.8, "asymmetry": 0.01, "isotope": "181Ta", "quadrupole_coupling_size_MHz": 1061, "highest_NQR_line_MHz": 227}, "O1": {"Vzz_1e21_V_per_m2": 2.29, "asymmetry": 0.03, "isotope": "17O", "quadrupole_coupling_size_MHz": 1.42, "highest_NQR_line_MHz": 0.425}, "O2": {"Vzz_1e21_V_per_m2": 0.82, "asymmetry": 0.3, "isotope": "17O", "quadrupole_coupling_size_MHz": 0.506, "highest_NQR_line_MHz": 0.149}, "O3": {"Vzz_1e21_V_per_m2": 2.31, "asymmetry": 0.51, "isotope": "17O", "quadrupole_coupling_size_MHz": 1.43, "highest_NQR_line_MHz": 0.411}, "O4": {"Vzz_1e21_V_per_m2": -2.84, "asymmetry": 0.84, "isotope": "17O", "quadrupole_coupling_size_MHz": 1.76, "highest_NQR_line_MHz": 0.478}, "Cl": {"Vzz_1e21_V_per_m2": -3.64, "asymmetry": 0.96, "Vzz_axis": "at 72° to its shortest bond (to Gd)", "isotope": "35Cl", "quadrupole_coupling_size_MHz": 7.2, "highest_NQR_line_MHz": 4.11}}}, "structure": {"cell": {"a": 15.288, "b": 3.891, "c": 6.842, "beta": 113.97}, "sites": [["Gd", "4i", 0.3056, 0, 0.3374], ["Ta", "4i", 0.0349, 0, 0.3007], ["O", "2a", 0, 0, 0], ["O", "4i", 0.0822, 0, 0.6559], ["O", "4i", 0.1773, 0, 0.4357], ["O", "4i", 0.4516, 0, 0.6565], ["Cl", "4i", 0.3205, 0, 0.9345]], "relaxed_in": "r²SCAN", "starting_structure": "a calculated one from the Open Quantum Materials Database"}, "ground_state": {"method": "r²SCAN", "program": "dft", "energy_above_hull_meV_per_atom": 0, "magnetic_order": "antiferromagnetic"}, "notes_on_the_results": {"notes": ["By Löwdin's projections, Cl's p orbital along the axis of Vzz holds 1.86 electrons, and the two across it 1.80 each on average. These counts move charge from anions to cations, so they compare only between sites with like neighbours, and to about 0.03 electron. In our tests an imbalance of under 0.2 electron followed the gradient poorly.", "Where the asymmetry is near 1, Vzz's sign and axis say little."]}, "run_times": {"this_property": ["r²SCAN single point with electric field gradients (26 atoms, 120 k-points, spin-polarised): 49 s on 16 vCPUs (AMD EPYC).", "r²SCAN single point (26 atoms, 120 k-points, spin-polarised): 37 s on 16 vCPUs (AMD EPYC).", "Together these used 23 vCPU-minutes."]}}